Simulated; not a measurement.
{"formula": "TlMnBr2F", "space_group": "P4/mmm", "property": "magnetic ground state among collinear orders", "method": {"name": "r²SCAN+U+rVV10 (U = 1.7 eV on Mn)", "program": "dft", "known_error": "On oxides and halides with a U in our tests, it told rightly whether a magnet has a net moment or is an antiferromagnet in 158 of 184, missed measured ordered moments by 0.3 μB on average, and gave an order to 10 of 11 that really have none. Its competing phases and elements may have used any of our builds. Put on one zero, their energies agreed within 0.13 meV per atom in nine of ten, but about one magnetic run in fifty ended in another state."}, "notes": ["The moments are spins alone, and a site's is that within a sphere whose radius is about 0.4 of its atom's shortest bond.", "The values with spin–orbit coupling rest on a further run, with no atom moved and the spins started along c. All the others leave it out.", "In our tests on five chlorides and bromides, the gap in r²SCAN with a U was up to 1.5 eV too narrow. We have tested no fluoride, whose gap may be several eV too narrow.", "With spin–orbit coupling a gap in r²SCAN+U+rVV10 is usually too narrow, so it needn't be nearer the real one than the gap without."], "caution": "Some of these results are doubtful; see the notes after them.", "values": {"magnetic_order": "antiferromagnetic", "kind_of_order_is_decided_in_this_method": true, "net_moment_μB_per_formula_unit": 0.0, "site_moments_μB": {"Mn": [4.06, -4.06]}, "with_spin_orbit": {"sizes_of_spin_moments_μB": {"Mn": 4.06}}, "without_it_on_the_same_k_points": {"sizes_of_spin_moments_μB": {"Mn": 4.06}}, "list_of_orders": [{"order": "the ground state's order (spins opposed in all of the Mn–Mn pairs at 4.03 Å and all at 5.48 Å)", "energy_meV_per_magnetic_atom": -37}, {"order": "spins opposed in none of the Mn–Mn pairs at 4.03 Å and all at 5.48 Å", "energy_meV_per_magnetic_atom": -32}, {"order": "spins opposed in all of the Mn–Mn pairs at 4.03 Å and half at 5.48 Å", "energy_meV_per_magnetic_atom": -24}, {"order": "spins opposed in none of the Mn–Mn pairs at 4.03 Å and half at 5.48 Å", "energy_meV_per_magnetic_atom": -16.9}, {"order": "parallel spins", "energy_meV_per_magnetic_atom": 0}]}, "structure": {"cell": {"a": 5.469, "c": 4.019}, "sites": [["Tl", "1a", 0, 0, 0], ["Mn", "1d", 0.5, 0.5, 0.5], ["Br", "2e", 0, 0.5, 0.5], ["F", "1c", 0.5, 0.5, 0]], "relaxed_in": "r²SCAN+U+rVV10 (U = 1.7 eV on Mn)", "starting_structure": "a calculated one from the Alexandria database"}, "ground_state": {"method": "r²SCAN+U+rVV10", "program": "dft", "energy_above_hull_meV_per_atom": 28}, "notes_on_the_results": {"notes": ["By their coarse meshes of k-points, the list's energies can be several meV off.", "Spins are opposed in all of the Mn–Mn pairs at 4.02 Å and in all at 5.47 Å. The spins form alternating (111) layers, 2.8 Å apart. The pairs that Br or F bridges at over 140° are Mn–F–Mn at 4.02 Å (180°), all opposed; and Mn–Br–Mn at 5.47 Å (180°), all opposed.", "This is the lowest state found from six collinear starts. The list's distances and energies, per Mn, are from rougher runs with fewer k-points, on the structure relaxed from parallel spins. With the two compared states relaxed and with the full k-points, this state lies 37 meV per Mn below parallel spins. The list leaves out further states, from −9.1 up."]}}